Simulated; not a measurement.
{"formula": "BaPd4Si4", "space_group": "I4/m", "property": "plasma frequency and Fermi velocity", "method": {"name": "r²SCAN", "program": "The DFT code and BoltzTraP2 26.3.1", "known_error": "In our tests on 28 metals, its plasma frequencies missed the measured ones by 13% in the median and were mostly too high, most of all in the magnets Fe and FeSn, at 1.7 and 2.6 times the measured."}, "notes": ["BoltzTraP2 interpolated the bands from 527 irreducible k-points. The sums over the Fermi surface are at 300 K, without spin–orbit coupling. The plasma frequency is Drude's, unscreened. All electrons are taken to have one mean free path λ, which isn't calculated. Correlations that make electrons heavier are left out."], "caution": "The crystal's structure or ground state is in some doubt; see the notes after the results.", "values": {"plasma_frequency_eV": 1.82, "rms_fermi_velocity_1e5_m_per_s": 3.73, "resistivity_times_mean_free_path_1e-16_ohm_m2": 68.0, "lowest_plasma_frequency_eV": 1.53, "highest_plasma_frequency_eV": 2.3, "resistivity_times_mean_free_path_along_best_axis_1e-16_ohm_m2": 45.8, "resistivity_times_mean_free_path_along_worst_axis_1e-16_ohm_m2": 89.9}, "structure": {"cell": {"a": 8.478, "c": 4.58}, "sites": [["Ba", "2a", 0, 0, 0], ["Pd", "8h", 0.1895, 0.3341, 0], ["Si", "8h", 0.1161, 0.6098, 0]], "relaxed_in": "r²SCAN", "starting_structure": "a calculated one, made by putting other elements into a structure from the Materials Project or the Crystallography Open Database and relaxing it with the learned potential PET-OMat"}, "ground_state": {"method": "r²SCAN", "program": "dft", "energy_above_hull_meV_per_atom": 0, "magnetic_order": "none"}, "notes_on_the_results": {"notes": ["The plasma frequency is 1.53 eV in the ab plane and 2.30 along c, with a root mean square of 1.82. On their own k-mesh, these sums have 0.17 states per eV and atom at the Fermi level.", "The resistivity times λ is 89.9 × 10⁻¹⁶ Ω m² in the ab plane and 45.8 along c, with a harmonic mean of 68.0.", "The remaining notes are on the crystal's structure and ground state.", "The crystal's relaxation began in space group I4 with 9 atoms in the primitive cell, and ended within 0.03 Å of the higher symmetry of space group I4/m.", "Learned potentials relaxed some other structures of this formula and put them higher, and DFT didn't calculate them, so one may still be lower."]}, "run_times": {"this_property": ["r²SCAN single point with band energies (9 atoms, 320 k-points, bands at 75 k-points): 23 s on 4 vCPUs (AMD EPYC).", "r²SCAN single point with band energies, 4 runs (9 atoms, 320 k-points): from 15 s (bands at 320 k-points) to 29 s (bands at 527 k-points) on 16 vCPUs (AMD EPYC), summing to 80 s.", "BoltzTraP2, band interpolation and Boltzmann transport, 3 runs (9 atoms, 3 bands): from 4 s (75 irreducible k-points) to 5 s (527 irreducible k-points) on 4 vCPUs (AMD EPYC), summing to 14 s.", "Together these used 24 vCPU-minutes."]}}